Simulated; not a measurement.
{"formula": "Mg4GaSn2", "space_group": "I4/mmm", "property": "orbital make-up of the electronic states", "method": {"name": "r²SCAN, with Löwdin's projections of the states", "program": "our DFT code", "known_error": "In our tests on 61 crystals, our DFT code and VASP agreed within 0.05 eV on a centre and 1 point on a share nine times in ten, but another choice of orbitals often changes a share by 10 to 60% of itself, and typically moves a centre by 0.1 eV, or by 0.3 for an early metal's d and 0.7 for a metal's p."}, "notes": ["Our DFT code projects the states on free atoms' orbitals, made orthogonal by Löwdin's method, and our own script averages over energy, so counts and shares are approximate.", "A shell's centre is the mean energy of the middle 80% of its filled states, over all its element's atoms, and its marks are the means around their 10% and 90% points. Its count includes its share of the bonds, so a formally empty shell has one too.", "Energies are from the Fermi level, and states are counted down to −17 eV. A shell may have gaps between its marks, so its centre is a mean and needn't be a level. Weight in a distant band can pull a mark far out, and the centre too.", "Densities of states are of both spins, and are converged to about 5%, except beside narrow peaks and in dips. Those at the Fermi level are averaged over about 0.1 eV, so beside a steep edge they take in its tail.", "The rest of the states lies in shells that aren't named, such as most elements' outer s, or in no orbital, as between the atoms. Most metals' empty p shells aren't projected on, so their neighbours' counts and shares take in part of that weight.", "These states are calculated without spin–orbit coupling, which would split Sn 5p.", "The remaining notes are on the crystal's structure and ground state.", "r²SCAN puts grey tin, the reference for Sn, about 0.1 eV per atom too far below white tin, the metal (against the real difference in Mehl et al., arXiv:2010.07168). So a metal's formation energy can be about 0.1 eV too high for each Sn atom, as our fit to measured intermetallics also finds, with a wide scatter. That changes its energy above the hull only where elemental Sn is a competing phase."], "values": {"filled_shells": {"Ga 4s": {"electrons_per_atom": 1.7, "centre_eV": -5.73, "lower_mark_eV": -8.8, "upper_mark_eV": -1.4}, "Ga 4p": {"electrons_per_atom": 2.9, "centre_eV": -2.83, "lower_mark_eV": -7.0, "upper_mark_eV": -0.6}, "Sn 5s": {"electrons_per_atom": 1.7, "centre_eV": -7.33, "lower_mark_eV": -9.3, "upper_mark_eV": -2.7}, "Sn 5p": {"electrons_per_atom": 3.8, "centre_eV": -2.63, "lower_mark_eV": -5.7, "upper_mark_eV": -0.6}}, "states_at_the_fermi_level_per_eV_per_atom": 0.25, "mean_states_per_eV_per_atom_in_ranges_from_the_fermi_level": {"−1.5 to 0 eV": 0.37, "−0.3 to 0 eV": 0.34, "0 to 0.3 eV": 0.23, "0 to 1.5 eV": 0.35}, "shares_at_the_fermi_level_percent": {"Sn 5p": 45, "Ga 4p": 18, "Sn 5s": 5, "Ga 4s": 2, "the rest": 30}, "states_at_the_fermi_level_per_eV_per_atom_of_its_element": {"Ga 4s": 0.031, "Ga 4p": 0.31, "Sn 5s": 0.044, "Sn 5p": 0.39}}, "structure": {"cell": {"a": 6.63, "c": 7.485}, "sites": [["Mg", "8f", 0.25, 0.25, 0.25], ["Ga", "2a", 0, 0, 0], ["Sn", "4c", 0, 0.5, 0]], "relaxed_in": "r²SCAN", "starting_structure": "a calculated one from the Alexandria database"}, "ground_state": {"method": "r²SCAN", "program": "our DFT code", "energy_above_hull_meV_per_atom": 153, "magnetic_order": "none"}, "notes_on_the_results": {"notes": ["Within 1.5 eV of the Fermi level the density of states, per eV and atom and averaged over about 0.1 eV, is highest (0.50) at +1.40 eV. Within 1.5 eV of the Fermi level it is lowest (0.23) at +0.10 eV."]}, "run_times": {"this_property": ["Our DFT code, r²SCAN single point with density of states (7 atoms, 8×8×8 k-mesh, 14×14×14 k-mesh for the density of states): 7 s on 16 vCPUs (AMD EPYC)."]}}